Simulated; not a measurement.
{"formula": "KNF5", "space_group": "C2/m", "property": "electric field gradients and quadrupole couplings", "method": {"name": "r²SCAN+rVV10", "program": "dft", "known_error": "In our tests on 74 crystals, none a known magnet or with a U, 83 quadrupole couplings lay typically 10% from the measured ones, but small ones can be far off, and in four salts with nearly degenerate d orbitals Fe's Mössbauer splittings were mostly 1.6 to 3 times too large."}, "notes": ["The gradients are for atoms at rest. Vzz is the tensor's principal value of largest size. A coupling is the size of eQVzz/h, for the isotope's tabulated quadrupole moment Q (Stone, IAEA, INDC(NDS)-0833, 2021). A site's number counts its element's sites in the structure's order.", "The gradients are those of the magnetic state, whose order, uneven filling of the orbitals or slight distortion can give a site a gradient or an asymmetry that the structure's symmetry forbids. Where it makes a site's atoms differ, the largest is given. An NQR line leaves out the hyperfine field of that order, which would split it.", "The remaining notes are on the crystal's structure and ground state.", "Where the moments lie on non-metals, the gap in r²SCAN+rVV10 can be far narrower than a hybrid functional's.", "r²SCAN+rVV10 can choose the wrong magnetic order, or give one to a crystal that really has none."], "caution": "The crystal's structure or ground state is in some doubt; see the notes after the results.", "values": {"sites": {"K": {"Vzz_1e21_V_per_m2": 1.7, "asymmetry": 0.51, "isotope": "39K", "quadrupole_coupling_size_MHz": 2.48, "highest_NQR_line_MHz": 1.29}, "N": {"Vzz_1e21_V_per_m2": -13.3, "asymmetry": 0.02, "Vzz_axis": "at 62° to its shortest bond (to F)", "isotope": "14N", "quadrupole_coupling_size_MHz": 6.58, "highest_NQR_line_MHz": 4.97}, "F1": {"Vzz_1e21_V_per_m2": 24.8, "asymmetry": 0.01}, "F2": {"Vzz_1e21_V_per_m2": 38.7, "asymmetry": 0.04}, "F3": {"Vzz_1e21_V_per_m2": 24.6, "asymmetry": 0.02}, "F4": {"Vzz_1e21_V_per_m2": 38.3, "asymmetry": 0.06}}}, "structure": {"cell": {"a": 7.045, "b": 7.272, "c": 8.402, "beta": 97.17}, "sites": [["K", "4e", 0.25, 0.25, 0], ["N", "4i", 0.2145, 0, 0.4193], ["F", "4i", 0.0135, 0, 0.1171], ["F", "4i", 0.2982, 0, 0.5761], ["F", "4i", 0.4802, 0, 0.8833], ["F", "8j", 0.1942, 0.3523, 0.6428]], "relaxed_in": "r²SCAN+rVV10", "starting_structure": "a calculated one from the Alexandria database"}, "ground_state": {"method": "r²SCAN+rVV10", "program": "dft", "energy_above_hull_meV_per_atom": 28, "magnetic_order": "ferromagnetic", "kind_of_order_is_decided_in_this_method": false}, "notes_on_the_results": {"notes": ["By Löwdin's projections, N's p orbital along the axis of Vzz holds 1.28 electrons, and the two across it 0.75 each on average. These counts move charge from anions to cations, so they compare only between sites with like neighbours, and to about 0.03 electron. In our tests such counts followed large changes of a gradient, but not always those of about 10%.", "The remaining notes are on the crystal's structure and ground state.", "The crystal's relaxation began in space group P-1 with 14 atoms in the primitive cell, and ended within 0.03 Å of the higher symmetry of space group C2/m.", "The magnetic order is undecided, since the lowest states are too close to rank with confidence."]}, "run_times": {"this_property": ["r²SCAN+rVV10 single point with electric field gradients (14 atoms, 256 k-points, spin-polarised): 33 s on 16 vCPUs (AMD EPYC).", "r²SCAN+rVV10 single point (14 atoms, 256 k-points, spin-polarised): 41 s on 16 vCPUs (AMD EPYC).", "Together these used 20 vCPU-minutes."]}}